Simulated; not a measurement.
{"material": "P2₁/m Ta₂Se₃(10-1) on P4/nmm ZrSiS(001)", "family": "joints between two conductors", "design": {"substrate": "ZrSiS", "film": "Ta2Se3", "fit": 1}, "method": "One abrupt interface between two stoichiometric slabs in vacuum, at 0 K, with the film strained to the substrate. Indices are on the axes of each space group's standard setting. Each crystal was relaxed beforehand in r²SCAN+rVV10 in VASP. The learned potential PET-MAD ranked its faces and endings, and with D3 chose the arrangement, and but for magnetic metals and some other magnets set the film's thinning and inner displacements and each slab's far face, which DFT holds as they are. r²SCAN+rVV10 in our DFT code (PAW, 480 eV, dipole correction) relaxed up to 6 Å on each side of the interface, and the same atoms of each slab alone, for up to three pairs of endings. The values are those of the pair with the highest work of separation less the cost of its two cuts, which is the potential's less what the bare slabs gain in DFT.", "check_against_measurements": {"summary": "The works were compared with published values for 30 pairs. The 6 pairs of solid elements, whose values rest on estimated surface energies, were 0.27 J/m² off (root mean square), but the 24 of a metal on a carbide, nitride or boride, mostly measured as liquid drops and then raised by 28% (the median by which the solid metals' calculated surface energies exceed their liquids' measured surface tensions), were 1.3 J/m² too high on average, and their differences hardly beat predicting none (1.15 against 1.26 J/m²). The work functions of 41 faces, nearly all of elements, were 0.31 eV off, and 0.11 eV too low on average. Works between other compounds, and the distance, are unchecked. About a fifth of the library was added after this comparison: most of its magnets, ordered alloys and semimetals, every crystal of over 24 atoms, and those with Pr, Nd or a noble gas.", "properties": {"work of separation": {"bar": "missed, with an error in a change of 1.18 J/m², against a bar of 0.45 and 1.44 for predicting no change", "least_change_taken_as_resolved": "1.45 J/m²"}, "contact potential": {"bar": "missed, with an error in a change of 0.41 eV, against a bar of 0.30 and 0.82 for predicting no change", "least_change_taken_as_resolved": "0.45 eV"}}}, "warnings": ["Nothing tests how far the two crystals would react in time, or whether this interface could be grown. Other faces, endings or oxygen contents can give very different values."], "caution": "Some of these results are doubtful; see the notes after them.", "substrate": {"formula": "ZrSiS", "space_group": "P4/nmm", "lattice_lengths_A": [3.544, 3.544, 8.116], "face": "(001)", "cells_in_the_ending": 1, "outer_planes_before_relaxing": "S, Zr at 0.9 Å", "on_the_relaxed_bare_face": "each element's outermost atom lies at a depth of 0.0 Å for S, 1.0 Å for Zr and 3.2 Å for Si", "bare_work_function_eV": 4.82}, "film": {"formula": "Ta2Se3", "space_group": "P2_1/m", "lattice_lengths_A": [6.552, 3.415, 9.216], "face": "(10-1)", "cells_in_the_ending": 1, "outer_planes_before_relaxing": "Se₂, Se at 0.5 Å, Ta at 0.8 Å, Ta₂ at 1.8 Å", "on_the_relaxed_bare_face": "each element's outermost atom lies at a depth of 0.0 Å for Se and 1.0 Å for Ta", "note": "The lattice lengths are the unstrained crystal's, and the bare levels the strained film's.", "bare_work_function_eV": 4.64}, "fit": "3 cells of Ta₂Se₃(10-1) on 8 of ZrSiS(001), with [010] along [110], in 100.5 Å² and 156 atoms; the film is strained by +1.1% and −2.2% in the plane and +0.4% along its normal", "values": {"work_of_separation_J_per_m2": 0.32, "shortest_distance_across_A": 3.26, "contact_potential_eV": -0.18}, "standard_errors": {}, "definitions": {"work_of_separation_J_per_m2": "The energy to part the interface into two relaxed slabs, with the film still strained.", "shortest_distance_across_A": "The shortest distance between an atom of the substrate and one of the film.", "contact_potential_eV": "The film's work function less the substrate's, on the bare faces that join."}, "search": ["the learned potential PET-MAD, with D3's dispersion, relaxed 32 placings, and has a work of separation of 0.36 J/m² for this one", "ZrSiS ends, before relaxing and in one cell of its face, in S, Zr at 0.9 Å", "Ta₂Se₃ ends, before relaxing and in one cell of its face, in Se₂, Se at 0.5 Å, Ta at 0.8 Å, Ta₂ at 1.8 Å"], "other_endings": [], "bonding": "shortest distance across 3.26 Å (Se–S, the film's atom first); contacts within 1.17 times their covalent radii and 0.7 Å of both atoms' shortest: none", "structure": {"cell_A": [[7.088, 7.088, 0.0], [-7.088, 7.088, 0.0], [0.0, 0.0, 40.32]], "symbols": "S Zr Si Si Zr S S Zr Si Si Zr S S Zr Si Si Zr S S Zr Si Si Zr S S Zr Si Si Zr S S Zr Si Si Zr S S Zr Si Si Zr S S Zr Si Si Zr S S Zr Si Si Zr S S Zr Si Si Zr S S Zr Si Si Zr S S Zr Si Si Zr S S Zr Si Si Zr S S Zr Si Si Zr S S Zr Si Si Zr S S Zr Si Si Zr S Se Se Se Ta Ta Ta Ta Se Se Se Se Se Se Ta Ta Ta Ta Se Se Se Se Se Se Ta Ta Ta Ta Se Se Se Se Se Se Ta Ta Ta Ta Se Se Se Se Se Se Ta Ta Ta Ta Se Se Se Se Se Se Ta Ta Ta Ta Se Se Se", "substrate_atoms": 96, "positions_from_the_learned_potential_A": [[-1.77, 3.55, 6.73], [-3.54, 5.32, 7.68], [3.54, 10.63, 9.85], [-1.77, 5.32, 9.85], [-1.77, 3.54, 12.01], [-3.54, 5.32, 12.89], [-1.77, 3.54, 14.87], [-3.54, 5.32, 15.76], [3.54, 10.63, 17.92], [-1.77, 5.32, 17.92], [-1.77, 3.54, 20.08], [-3.54, 5.33, 21.06], [-1.77, 7.09, 6.73], [-3.54, 8.86, 7.68], [-3.55, 7.09, 9.85], [-1.77, 8.86, 9.85], [-1.77, 7.09, 12.01], [-3.54, 8.86, 12.89], [-1.77, 7.09, 14.87], [-3.54, 8.86, 15.76], [-3.54, 7.09, 17.92], [-1.77, 8.86, 17.93], [-1.77, 7.09, 20.08], [-3.55, 8.86, 21.05], [-5.31, 7.09, 6.73], [0.0, 1.77, 7.68], [7.09, 7.09, 9.85], [-5.32, 8.86, 9.85], [-5.32, 7.09, 12.01], [-0.0, 1.77, 12.89], [-5.32, 7.09, 14.87], [-0.0, 1.77, 15.76], [-0.0, 14.17, 17.92], [-5.32, 8.86, 17.92], [-5.32, 7.09, 20.07], [-0.01, 1.77, 20.99], [1.77, 3.55, 6.73], [0.0, 5.32, 7.68], [-0.0, 3.54, 9.85], [1.77, 5.32, 9.85], [1.77, 3.54, 12.01], [-0.0, 5.32, 12.89], [1.77, 3.54, 14.87], [-0.0, 5.32, 15.76], [-0.0, 3.54, 17.91], [1.77, 5.32, 17.92], [1.78, 3.54, 20.07], [0.0, 5.3, 21.0], [1.77, 7.09, 6.73], [0.0, 8.86, 7.68], [-0.0, 7.09, 9.85], [1.77, 8.86, 9.85], [1.77, 7.09, 12.01], [-0.0, 8.86, 12.89], [1.77, 7.09, 14.87], [-0.0, 8.86, 15.76], [-0.0, 7.09, 17.92], [1.77, 8.86, 17.92], [1.77, 7.09, 20.08], [-0.01, 8.85, 21.13], [1.77, 10.63, 6.73], [0.0, 12.41, 7.68], [-0.0, 10.63, 9.85], [1.77, 12.4, 9.85], [1.77, 10.63, 12.01], [-0.0, 12.4, 12.89], [1.77, 10.63, 14.87], [-0.0, 12.4, 15.76], [-0.0, 10.63, 17.93], [1.77, 12.4, 17.92], [1.77, 10.63, 20.08], [0.01, 12.4, 21.05], [-1.77, 10.63, 6.73], [3.55, 5.32, 7.68], [3.54, 3.54, 9.85], [-1.77, 12.4, 9.85], [-1.77, 10.63, 12.01], [3.54, 5.32, 12.89], [-1.77, 10.63, 14.87], [3.54, 5.32, 15.76], [-3.54, 10.63, 17.92], [-1.77, 12.4, 17.92], [-1.77, 10.63, 20.08], [3.54, 5.32, 21.0], [5.32, 7.09, 6.73], [3.55, 8.86, 7.68], [3.54, 7.09, 9.85], [5.32, 8.86, 9.85], [5.32, 7.09, 12.01], [3.54, 8.86, 12.89], [5.32, 7.09, 14.87], [3.54, 8.86, 15.76], [3.54, 7.09, 17.92], [5.31, 8.86, 17.92], [5.32, 7.08, 20.08], [3.55, 8.86, 21.01], [5.24, 7.96, 33.47], [1.76, 9.08, 33.59], [0.8, 12.4, 33.13], [5.39, 5.45, 32.64], [3.09, 7.74, 31.87], [2.49, 10.7, 31.74], [0.21, 12.99, 30.6], [4.73, 6.1, 30.3], [3.83, 9.36, 30.07], [0.45, 10.39, 29.97], [0.13, 13.09, 27.66], [3.82, 7.05, 27.53], [2.91, 10.29, 27.29], [0.35, 10.49, 27.0], [5.28, 5.81, 25.88], [4.56, 8.68, 25.7], [2.27, 10.94, 24.94], [-0.24, 11.12, 24.49], [5.87, 7.35, 23.95], [2.41, 8.42, 24.13], [2.87, 5.6, 33.47], [-0.61, 6.72, 33.59], [-1.56, 10.04, 33.13], [3.03, 3.09, 32.64], [0.73, 5.38, 31.87], [0.13, 8.34, 31.74], [-2.16, 10.63, 30.6], [2.37, 3.74, 30.3], [1.47, 7.0, 30.07], [-1.91, 8.02, 29.97], [-2.24, 10.72, 27.63], [1.42, 4.68, 27.5], [0.54, 7.94, 27.28], [-2.01, 8.13, 27.0], [2.68, 3.2, 25.91], [2.2, 6.33, 25.74], [-0.12, 8.6, 24.93], [-2.63, 8.71, 24.5], [3.57, 4.89, 24.2], [0.06, 6.06, 24.18], [0.51, 3.24, 33.47], [-2.97, 4.36, 33.59], [-3.92, 7.67, 33.13], [0.66, 0.73, 32.64], [-1.64, 3.02, 31.87], [-2.23, 5.98, 31.74], [-4.52, 8.27, 30.6], [0.01, 1.38, 30.3], [-0.89, 4.64, 30.07], [-4.28, 5.66, 29.97], [-4.62, 8.33, 27.67], [-0.93, 2.29, 27.53], [-1.82, 5.57, 27.29], [-4.36, 5.75, 26.99], [0.43, 0.94, 25.85], [-0.24, 3.89, 25.72], [-2.47, 6.2, 24.94], [-4.98, 6.36, 24.47], [1.15, 2.61, 23.99], [-2.31, 3.7, 24.05]], "relaxed_positions_A": [[-1.77, 3.55, 6.73], [-3.54, 5.32, 7.68], [3.54, 10.63, 9.85], [-1.77, 5.32, 9.85], [-1.77, 3.54, 12.01], [-3.54, 5.32, 12.89], [-1.77, 3.54, 14.87], [-3.54, 5.32, 15.76], [3.54, 10.63, 17.95], [-1.77, 5.32, 17.95], [-1.77, 3.54, 20.11], [-3.55, 5.33, 21.12], [-1.77, 7.09, 6.73], [-3.54, 8.86, 7.68], [-3.55, 7.09, 9.85], [-1.77, 8.86, 9.85], [-1.77, 7.09, 12.01], [-3.54, 8.86, 12.89], [-1.77, 7.09, 14.87], [-3.54, 8.86, 15.76], [-3.54, 7.09, 17.96], [-1.77, 8.86, 17.96], [-1.78, 7.09, 20.12], [-3.55, 8.86, 21.11], [-5.31, 7.09, 6.73], [0.0, 1.77, 7.68], [7.09, 7.09, 9.85], [-5.32, 8.86, 9.85], [-5.32, 7.09, 12.01], [0.0, 1.77, 12.89], [-5.32, 7.09, 14.87], [0.0, 1.77, 15.76], [-0.0, 14.17, 17.95], [-5.31, 8.86, 17.95], [-5.32, 7.09, 20.12], [-0.01, 1.76, 21.02], [1.77, 3.55, 6.73], [0.0, 5.32, 7.68], [-0.0, 3.54, 9.85], [1.77, 5.32, 9.85], [1.77, 3.54, 12.01], [0.0, 5.32, 12.89], [1.77, 3.54, 14.87], [0.0, 5.32, 15.76], [-0.0, 3.54, 17.94], [1.77, 5.32, 17.95], [1.77, 3.54, 20.11], [-0.0, 5.29, 21.04], [1.77, 7.09, 6.73], [0.0, 8.86, 7.68], [-0.0, 7.09, 9.85], [1.77, 8.86, 9.85], [1.77, 7.09, 12.01], [0.0, 8.86, 12.89], [1.77, 7.09, 14.87], [0.0, 8.86, 15.76], [-0.0, 7.09, 17.96], [1.77, 8.86, 17.96], [1.77, 7.09, 20.11], [-0.01, 8.85, 21.19], [1.77, 10.63, 6.73], [0.0, 12.41, 7.68], [-0.0, 10.63, 9.85], [1.77, 12.4, 9.85], [1.77, 10.63, 12.01], [0.0, 12.4, 12.89], [1.77, 10.63, 14.87], [0.0, 12.4, 15.76], [-0.0, 10.63, 17.96], [1.77, 12.4, 17.96], [1.77, 10.63, 20.12], [0.01, 12.39, 21.11], [-1.77, 10.63, 6.73], [3.55, 5.32, 7.68], [3.54, 3.54, 9.85], [-1.77, 12.4, 9.85], [-1.77, 10.63, 12.01], [3.54, 5.32, 12.89], [-1.77, 10.63, 14.87], [3.54, 5.32, 15.76], [-3.54, 10.63, 17.95], [-1.77, 12.4, 17.96], [-1.77, 10.63, 20.13], [3.54, 5.33, 21.04], [5.32, 7.09, 6.73], [3.55, 8.86, 7.68], [3.54, 7.09, 9.85], [5.32, 8.86, 9.85], [5.32, 7.09, 12.01], [3.54, 8.86, 12.89], [5.32, 7.09, 14.87], [3.54, 8.86, 15.76], [3.54, 7.09, 17.95], [5.31, 8.86, 17.95], [5.31, 7.09, 20.12], [3.55, 8.87, 21.06], [5.26, 7.95, 33.6], [1.78, 9.07, 33.72], [0.82, 12.38, 33.26], [5.41, 5.44, 32.77], [3.11, 7.73, 32.0], [2.51, 10.69, 31.87], [0.23, 12.98, 30.73], [4.75, 6.09, 30.43], [3.86, 9.35, 30.2], [0.47, 10.37, 30.1], [0.13, 13.09, 27.76], [3.84, 7.05, 27.62], [2.91, 10.3, 27.4], [0.36, 10.5, 27.06], [5.29, 5.84, 25.93], [4.58, 8.68, 25.78], [2.29, 10.94, 25.02], [-0.22, 11.11, 24.56], [5.87, 7.38, 24.01], [2.42, 8.42, 24.2], [2.9, 5.58, 33.6], [-0.59, 6.71, 33.72], [-1.54, 10.02, 33.26], [3.05, 3.07, 32.77], [0.75, 5.36, 32.0], [0.15, 8.33, 31.87], [-2.13, 10.61, 30.73], [2.39, 3.73, 30.43], [1.49, 6.98, 30.2], [-1.89, 8.01, 30.1], [-2.22, 10.71, 27.74], [1.44, 4.67, 27.59], [0.54, 7.96, 27.42], [-2.0, 8.12, 27.07], [2.66, 3.17, 25.97], [2.21, 6.35, 25.84], [-0.09, 8.59, 25.04], [-2.62, 8.7, 24.57], [3.55, 4.91, 24.28], [0.07, 6.07, 24.25], [0.53, 3.22, 33.6], [-2.95, 4.34, 33.72], [-3.9, 7.66, 33.26], [0.68, 0.71, 32.77], [-1.62, 3.0, 32.0], [-2.21, 5.96, 31.87], [-4.5, 8.25, 30.73], [0.03, 1.36, 30.43], [-0.87, 4.62, 30.2], [-4.26, 5.65, 30.1], [-4.61, 8.34, 27.77], [-0.93, 2.3, 27.65], [-1.82, 5.57, 27.4], [-4.36, 5.75, 27.04], [0.44, 0.97, 25.95], [-0.23, 3.87, 25.81], [-2.45, 6.18, 25.03], [-4.97, 6.37, 24.54], [1.12, 2.63, 24.05], [-2.29, 3.69, 24.11]], "largest_force_eV_per_A": 0.058}, "notes_on_the_results": {"warnings": ["ZrSiS has few states at its Fermi level, which its faces, strain or doping can therefore move, and it's calculated without spin–orbit coupling."]}, "run_times": ["structure search with the learned potential PET-MAD and D3 (156 atoms): 140 s on 16 vCPUs (Intel Xeon).", "r²SCAN+rVV10 relaxation of a slab in our DFT code, 3 runs (60 to 156 atoms): 116 to 315 s each on 16 vCPUs (AMD EPYC).", "r²SCAN+rVV10 single point of a slab in our DFT code (156 atoms): 557 s on 60 vCPUs (Intel Xeon).", "r²SCAN+rVV10 single point of a slab in our DFT code, 2 runs (60 to 96 atoms): 102 to 174 s each on 16 vCPUs (AMD EPYC)."]}